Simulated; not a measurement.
{"formula": "TcO(SO4)", "space_group": "C2/c", "property": "band gap", "method": {"name": "HSE06, without phonons or spin–orbit coupling", "program": "dft", "known_error": "In our one test on a magnet of a 4d or 5d metal HSE06's gap was about 2 eV wider than the measured one, and in 44 magnetic insulators of 3d metals it missed by 0.7 eV on average."}, "notes": ["Coordinates of k are in the reciprocal axes of the conventional cell.", "The remaining notes are on the crystal's structure and ground state.", "r²SCAN can choose the wrong magnetic order, or give one to a crystal that really has none."], "caution": "Some of these results are doubtful; see the notes after them.", "structure": {"cell": {"a": 5.144, "b": 13.869, "c": 9.625, "beta": 88.92}, "sites": [["Tc", "4c", 0.25, 0.25, 0], ["Tc", "4e", 0, 0.583, 0.25], ["S", "8f", 0.2387, 0.1096, 0.5662], ["O", "8f", 0.0272, 0.147, 0.9076], ["O", "8f", 0.075, 0.3101, 0.409], ["O", "8f", 0.197, 0.3309, 0.8451], ["O", "8f", 0.2244, 0.4673, 0.3338], ["O", "8f", 0.2569, 0.0721, 0.4222]], "relaxed_in": "r²SCAN", "starting_structure": "a guess, made by putting other elements into another crystal's structure, and relaxing or resizing it with learned potentials"}, "values": {"band_gap_eV": 1.88, "gap_type": "direct", "valence_top_at": "Γ", "conduction_bottom_at": "Γ", "least_direct_gap_eV": 1.88}, "ground_state": {"method": "r²SCAN", "program": "dft", "energy_above_hull_meV_per_atom": 0, "band_gap_eV": 0.6, "magnetic_order": "ferrimagnetic"}, "notes_on_the_results": {"notes": ["Both edges belong to the spin of the negative moments.", "The conduction bands are as low at the zone-boundary point k = (0, 1, 0), to within 0.01 eV.", "HSE06 can hold up moments and open a false gap in a compound of a 4d or 5d metal that is really a metal, as many ruthenates and molybdates are."]}, "run_times": {"this_property": ["HSE06 single point (28 atoms, 24 k-points, spin-polarised): 80 s on 16 vCPUs (Intel Xeon)."]}}